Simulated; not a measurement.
{"formula": "FeTiO3", "space_group": "Cmcm", "property": "electric field gradients and quadrupole couplings", "method": {"name": "r²SCAN+U (U = 2.5 eV on Fe and 1.4 eV on Ti)", "program": "dft", "known_error": "In our tests on 74 crystals, none a known magnet or with a U, 83 quadrupole couplings lay typically 10% from the measured ones, but small ones can be far off, and in four salts with nearly degenerate d orbitals Fe's Mössbauer splittings were mostly 1.6 to 3 times too large."}, "notes": ["The gradients are for atoms at rest. Vzz is the tensor's principal value of largest size. A coupling is the size of eQVzz/h, for the isotope's tabulated quadrupole moment Q (Stone, IAEA, INDC(NDS)-0833, 2021). A site's number counts its element's sites in the structure's order.", "The gradients are those of the magnetic state, whose order, uneven filling of the orbitals or slight distortion can give a site a gradient or an asymmetry that the structure's symmetry forbids. Where it makes a site's atoms differ, the largest is given. An NQR line leaves out the hyperfine field of that order, which would split it.", "The remaining notes are on the crystal's structure and ground state.", "In our tests on oxides, the gap in r²SCAN with a U missed measured ones by 0.5 eV on average, and was about as often too wide as too narrow.", "r²SCAN+U can choose the wrong magnetic order, or give one to a crystal that really has none."], "caution": "Some of these results are doubtful; see the notes after them.", "values": {"sites": {"Fe": {"Vzz_1e21_V_per_m2": 16.2, "asymmetry": 0.15}, "Ti": {"Vzz_1e21_V_per_m2": -0.96, "asymmetry": 0.85, "Vzz_axis": "along b (towards a neighbouring O)", "isotope": "49Ti", "quadrupole_coupling_size_MHz": 5.75, "highest_NQR_line_MHz": 1.14}, "O1": {"Vzz_1e21_V_per_m2": 2.33, "asymmetry": 0.05, "isotope": "17O", "quadrupole_coupling_size_MHz": 1.44, "highest_NQR_line_MHz": 0.433}, "O2": {"Vzz_1e21_V_per_m2": -1.3, "asymmetry": 0.11, "isotope": "17O", "quadrupole_coupling_size_MHz": 0.803, "highest_NQR_line_MHz": 0.24}}}, "structure": {"cell": {"a": 5.336, "b": 10.399, "c": 5.336}, "sites": [["Fe", "4c", 0, 0.0873, 0.25], ["Ti", "4c", 0, 0.4349, 0.25], ["O", "4c", 0, 0.2695, 0.25], ["O", "8e", 0.2626, 0, 0]], "relaxed_in": "r²SCAN+U (U = 2.5 eV on Fe and 1.4 eV on Ti)", "starting_structure": "a calculated one from the Alexandria database"}, "ground_state": {"method": "r²SCAN+U", "program": "dft", "energy_above_hull_meV_per_atom": 76, "magnetic_order": "antiferromagnetic"}, "notes_on_the_results": {"notes": ["Where the asymmetry is near 1, Vzz's sign and axis say little.", "The remaining notes are on the crystal's structure and ground state.", "The crystal lies 76 meV per atom above another structure of this formula, one from the Materials Project in space group P-1.", "The electrons with a U may settle in several states, and this is the lowest that a search found in this cell."]}, "run_times": {"this_property": ["r²SCAN+U single point with electric field gradients (20 atoms, 150 k-points, spin-polarised): 16 s on 16 vCPUs (Intel Xeon)."]}}